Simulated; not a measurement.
{"formula": "InTiI4", "space_group": "C2/m", "property": "magnetic ordering temperature, exchange couplings and magnons", "method": {"name": "r²SCAN+U+rVV10 (U = 1.4 eV on Ti) fit to collinear orders' energies, with a classical Monte Carlo", "program": "The DFT code and UppASD 6.0.2", "known_error": "On oxides and fluorides with a U it was mostly too low, and came within a quarter of the measured ordering temperature for 7 of 9 in our first test but only 1 of 11 in a second, where it gave 0.1 to 2 times the measured one, and it was far too high for a ferromagnetic iodide."}, "notes": ["The couplings are from the energies of collinear orders, with the relaxed crystal held. 14 runs were made, in cells of up to 24 atoms. The k-meshes have 24 to 54 points.", "The Curie–Weiss temperature is much rougher than an ordering temperature, and can have the wrong sign where couplings compete.", "A coupling's neighbours are the number of such pairs that an atom of its first site has, on average.", "With the same couplings, quantum spins S would have mean-field and Curie–Weiss temperatures (S + 1)/S times as large as these classical ones.", "With a U the couplings and magnons may still be too strong. Classical spins order too low, which can hide that in the temperature.", "The values leave out spin–orbit coupling.", "The remaining notes are on the crystal's structure and ground state.", "In our tests on five chlorides and bromides, the gap in r²SCAN with a U was up to 1.5 eV too narrow.", "r²SCAN+U+rVV10 can choose the wrong magnetic order, or give one to a crystal that really has none.", "A U can give moments to a compound with one d electron that really has none, as it does the metal SrVO₃, and VO₂, whose ions really pair."], "caution": "Some of these results are doubtful; see the notes after them.", "values": {"neel_temperature_K": 8.5, "mean_field_temperature_K": 41, "curie_weiss_temperature_K": 35, "model_keeps_the_order": true, "magnon_bandwidth_meV": 45, "fastest_magnon_speed_km_per_s": 3.0, "mean_spins_with_what_they_induce_μB": {"Ti": 1.0}, "chief_couplings": [{"pair": "Ti–Ti", "distance_Å": 4.2, "neighbours": 2, "spins": "parallel", "J_meV": 5.44}, {"pair": "Ti–Ti", "distance_Å": 8.3, "neighbours": 2, "spins": "opposed", "J_meV": -0.41}, {"pair": "Ti–Ti", "distance_Å": 8.41, "neighbours": 2, "spins": "parallel", "J_meV": -0.54}]}, "structure": {"cell": {"a": 13.558, "b": 4.203, "c": 8.297, "beta": 105.49}, "sites": [["In", "2a", 0, 0, 0], ["Ti", "2d", 0, 0.5, 0.5], ["I", "4i", 0.1191, 0, 0.4074], ["I", "4i", 0.3653, 0, 0.1816]], "relaxed_in": "r²SCAN+U+rVV10 (U = 1.4 eV on Ti)", "starting_structure": "a calculated one from the Alexandria database"}, "ground_state": {"method": "r²SCAN+U+rVV10", "program": "dft", "energy_above_hull_meV_per_atom": 39, "magnetic_order": "antiferromagnetic"}, "notes_on_the_results": {"notes": ["They are fitted to E = −Σ J e·e over pairs of unit vectors, so a positive J favours parallel spins. There are 4 couplings, out to 8.4 Å, which take in those of longer bonds. Of the couplings, 1 is too small to tell from none, and taken as none. The fit misses the energies by 0.29 meV per spin, where those energies span 12 meV per spin. So large a misfit could hide weak couplings that matter, so the results are rough.", "All of one atom's couplings add up to: Ti +10.6 meV. In such a sum each counts as positive where it favours this order. In the model, parallel spins lie 0.83 meV per spin above this order, with the structure held.", "In the model this order is stable against every small turn, so no spiral, canting or other order lies lower.", "In one direction its order has next to no stiffness, since its layers or chains are hardly coupled or since couplings cancel, and a lone layer or chain of such spins never quite orders. So the Monte Carlo's figure is only an estimate: the temperature at which the order spreads across the finite sample that was simulated, or across one of its layers. Whether and where the real crystal orders would depend on its anisotropy and on quantum fluctuations, which are left out.", "The magnons are from linear spin-wave theory without anisotropy. The long waves' speed in the slowest direction couldn't be settled."]}, "run_times": {"this_property": ["r²SCAN+U+rVV10 single point, 14 runs (spin-polarised): from 14 s (12 atoms, 54 k-points) to 50 s (24 atoms, 24 k-points) on 16 vCPUs (Intel Xeon), summing to 5.9 min.", "UppASD, classical Heisenberg Monte Carlo temperature scan with the model's ground state and spin waves (2 spins and 6 couplings per cell, supercells of some thousands of spins): 14 s on 16 vCPUs (Intel Xeon).", "Together these used 99 vCPU-minutes."]}}